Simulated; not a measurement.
{"formula": "Ca3Ag4Ga4", "space_group": "Immm", "property": "Bader charges", "method": {"name": "r²SCAN, with Bader's analysis of the density", "program": "our DFT code", "known_error": "In our tests on over 100 crystals, our DFT code's and VASP's mean charges of an element differed by 0.01 e in the median, and by about 0.3 e at most, in perchlorates, where our DFT code's match a calculation with all the electrons."}, "notes": ["Sites are numbered by element in the order of the structure's list, and are given only where an element's atoms differ by 0.05 e or more.", "A Bader charge is not an oxidation state: in a salt it's usually smaller, and in an alloy it also counts how the atoms share the space.", "Our own script averages the atoms' charges, and gives any maximum of the density on a bond between two like atoms of a non-metal or metalloid to those atoms.", "Electrons between the atoms, as in an electride, count as an atom's unless the density has a maximum there."], "structure": {"cell": {"a": 3.804, "b": 4.563, "c": 27.169}, "sites": [["Ca", "2a", 0, 0, 0], ["Ca", "4j", 0.5, 0, 0.3563], ["Ag", "4i", 0, 0, 0.258], ["Ag", "4j", 0.5, 0, 0.0941], ["Ga", "4i", 0, 0, 0.4532], ["Ga", "4j", 0.5, 0, 0.1898]], "relaxed_in": "r²SCAN", "starting_structure": "a calculated one from the Alexandria database"}, "values": {"mean_charges_e": {"Ca": 1.39, "Ag": -0.65, "Ga": -0.4}, "charges_of_unlike_sites_e": {"Ag1": -0.45, "Ag2": -0.85, "Ga1": -0.58, "Ga2": -0.22}, "mean_basin_volumes_Å3": {"Ca": 14.4, "Ag": 24.8, "Ga": 23.4}}, "ground_state": {"method": "r²SCAN", "program": "our DFT code", "energy_above_hull_meV_per_atom": 53, "magnetic_order": "none"}, "notes_on_the_results": {"notes": ["The remaining notes are on the crystal's structure and ground state.", "The crystal's relaxation began in space group C2/m with 11 atoms in the primitive cell, and ended within 0.03 Å of the higher symmetry of space group Immm."]}, "run_times": {"this_property": ["Our DFT code, r²SCAN single point with Bader charges (11 atoms, 392 k-points): 24 s on 16 vCPUs (Intel Xeon)."]}}